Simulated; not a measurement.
{"formula": "La3Rh2", "space_group": "R-3", "property": "electron–phonon coupling and superconductivity", "method": {"name": "An attempt at harmonic phonons and their coupling to the electrons by linear response in r²SCAN, without spin–orbit coupling, and then at the isotropic Eliashberg equations, with an assumed μ* of 0.13, the conventional value (arXiv:cond-mat/9604124), which we take at the phonons' root mean square energy", "program": "dft", "known_error": "In our tests on 39 superconductors it gave 0.3 to 5.5 times the measured transition temperature, and typically 1.3 times, on 20 its λ was typically 1.5 times the value inferred from experiment, and a few metals that hardly superconduct, or don't, got transitions of up to 12 K."}, "caution": "Some of these results are doubtful; see the notes after them.", "values": {"electron_phonon_coupling_lambda": null, "superconducting_temperature_K": null}, "structure": {"cell": {"a": 8.961, "c": 17.165}, "sites": [["La", "3a", 0, 0, 0], ["La", "6c", 0, 0, 0.2023], ["La", "18f", 0.0186, 0.2647, 0.593], ["Rh", "18f", 0.0196, 0.6141, 0.5709]], "relaxed_in": "r²SCAN", "starting_structure": "a calculated one from the Materials Project"}, "ground_state": {"method": "r²SCAN", "program": "dft", "energy_above_hull_meV_per_atom": 18, "magnetic_order": "ferromagnetic", "kind_of_order_is_decided_in_this_method": false}, "notes_on_the_results": {"notes": ["No value is given. The ground state has moments, which a run in PBEsol didn't keep, and this calculation is of the crystal without them.", "The run's numbers follow all the same. They may be far off.", "The DFT code relaxed the crystal again in r²SCAN, where its volume is 0.2% smaller. Linear response gave its harmonic phonons and their coupling to the electrons, on a mesh that stands for a supercell 12 Å wide. The electrons' smearing of 0.4 eV, with which the phonons were calculated, can hide a weak charge-density wave. For the sums over the Fermi surface, the phonons and their coupling were interpolated onto a much denser mesh.", "Coupling: λ = 0.93, with 0.71 states per eV per atom at r²SCAN's Fermi level. The phonons that couple have a logarithmic mean of 6.4 meV and a root mean square of 7.9 meV, so λ⟨ω²⟩ = 58 meV². That product goes inversely as the mass of the atoms that move, so it weighs light atoms most, and compares the strength of scattering only between crystals of like masses. The highest phonon is 17.1 meV.", "Phonons under 6.4 meV give half of λ. By wavevector, the 47% of the zone that couples most strongly gives half. The three lowest of the 45 branches give 17%. By the atoms that move, La gives 0.55 and Rh gives 0.39.", "Transition: the isotropic Eliashberg equations give 3.8 K with an assumed repulsion of μ* = 0.13 at the phonons' root mean square energy, 4.6 K with 0.10 and 3.0 K with 0.16. McMillan's formula gives 3.9 K, and Allen and Dynes's 4.1 K.", "The anisotropic equations, which let the gap vary over the Fermi surface as it can in a clean crystal, and follow the density of states away from the Fermi level, give 3.8 K. At a quarter of that temperature, the middle 90% of the states at the Fermi level have gaps of 0.54 to 0.69 meV, a spread of 24% of their mean.", "The coupling makes the electrons 1 + λ = 1.93 times as heavy, and with that their heat capacity over the temperature is γ = 16.26 mJ/(mol K²) per formula unit. The bands alone give a plasma energy of E = 2.2 eV and a Fermi speed of v = 0.26 × 10⁶ m/s, in the mean over directions. Without defects, the London penetration depth is then ħc√(1 + λ)/E = 126 nm. Mitrović's fit gives a superconducting gap of Δ = 0.617 meV for the isotropic transition, and so a coherence length of ħv/(πΔ(1 + λ)) = 45.6 nm.", "With an eighth of the points on the mesh for the Fermi surface, λ comes out within 1%, and the transition within 0.1 K. The full mesh's density of states is within 3% of the converged one. The phonons' own mesh wasn't refined. At q = (0, 0, 1.5) and q = (0.5, 0, 0.5) in the reciprocal axes of the cell that is given, where a distortion would double the primitive cell, the phonons are merely interpolated, so an instability there could be missed.", "The remaining notes are on the crystal's structure and ground state.", "The magnetic order is undecided, since the lowest states are too close to rank with confidence. DFT often gives a metal weak moments that the real one lacks, so this one's may not be real."]}, "run_times": {"this_property": ["r²SCAN single point (15 atoms, 3×3×3 k-mesh): 15 s on 4 vCPUs (Intel Xeon).", "r²SCAN single point (15 atoms, 324 k-points): 23 s on 16 vCPUs (AMD EPYC).", "r²SCAN relaxation (15 atoms, 5×5×5 k-mesh, 5 steps): 16 s on 16 vCPUs (AMD EPYC).", "r²SCAN DFPT electron–phonon coupling with its ground state, Boltzmann resistivity and Eliashberg equations (15 atoms, 108 k-points, 4-point q-mesh, 2,048-point fine k- and q-mesh): 2.8 h on 60 vCPUs (Intel Xeon).", "Together these used 168 vCPU-hours."]}}